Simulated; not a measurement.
{"formula": "Zn2P2S6", "space_group": "C2/m", "property": "point defect", "of": {"defect": "S vacancy", "site": ["S", "8j", 0.2474, 0.3345, 0.2474]}, "method": {"name": "HSE06 supercell at one k-point, with the atoms held where r²SCAN+rVV10 left them after a search in PBEsol, and corrected for its size", "program": "VASP 6.6.1, with our DFT code for the band gap and the permittivities, and pydefect 0.10.1 for the correction", "known_error": "Seven anion vacancies' levels were 0.5 eV from measured ones on average."}, "notes": ["The remaining notes are on the crystal's structure and ground state.", "The gap in r²SCAN+rVV10 is typically 20 to 30% too narrow, by our tests."], "caution": "Some of these results are doubtful; see the notes after them.", "values": {"host_band_gap_eV": 3.18, "stable_charges": null, "transition_levels": [{"charges": "+2/0", "above_valence_band_eV": 0.24, "below_conduction_band_eV": 2.93}, {"charges": "0/-2", "above_valence_band_eV": null, "below_conduction_band_eV": null}]}, "structure": {"cell": {"a": 5.946, "b": 10.297, "c": 6.758, "beta": 106.93}, "sites": [["Zn", "4g", 0, 0.1674, 0], ["P", "4i", 0.4434, 0, 0.8303], ["S", "4i", 0.2505, 0, 0.2462], ["S", "8j", 0.2474, 0.3345, 0.2474]], "relaxed_in": "r²SCAN+rVV10", "starting_structure": "a calculated one from the Materials Project"}, "ground_state": {"method": "r²SCAN+rVV10", "program": "our DFT code", "energy_above_hull_meV_per_atom": 0, "magnetic_order": "none"}, "notes_on_the_results": {"notes": ["Charges from +2 to −2 were calculated, in a supercell of 50 atoms whose images lie 10.2 Å apart. There, at one mean-value k-point, away from Γ, VASP relaxed ten defect structures with PBEsol, and then, with r²SCAN+rVV10, the best at each charge that the defect held. A relaxation stops, often at its first step in the second functional, once it is predicted to gain under 4 meV more in the first or 8 meV in the second, and that gain is counted. One that runs out of steps may have up to 50 meV left. The size correction (after Kumagai and Oba) uses a static permittivity of 5.0 to 18.0 by axis. Of two sites it is on the one that is lowest at a charge of 0, by 0.04 eV in PBEsol. Its other charges were started only there, and on another site its levels may differ.", "VASP then ran HSE06 on five of the defect's structures and on the perfect cell, with the atoms held. Those are the states that were stable in r²SCAN or might become so, and the hybrid hasn't tested any other charge. The valence-band top is the perfect cell's highest level, moved by r²SCAN's step from its k-point to the true top, and the gap of 3.2 eV is HSE06's by our DFT code.", "The study in r²SCAN has these doubts. At a charge of −2, but for the move of the conduction-band bottom to HSE06's, electrons are bound hardly more deeply than in the perfect crystal, if at all, and may lie on the host. So that charge isn't counted. The charge +1 misses being stable by 0.43 eV. But its hole is taken to move with the valence-band top from r²SCAN to HSE06, which adds 0.43 eV, while those at +2 aren't, in much the same structure. So it may be stable, and its energy and levels aren't settled. A separate search, for the crystal's doping limits, found this defect lower, with a formation energy at the valence-band top of 5.42 eV at a charge of −2, 9.01 eV at −3 and 11.88 eV at −4, though perhaps on another site. So a stable charge or a level may be missing or wrong here. Whether a charge more positive than 0 is stable isn't known, since that turns on an energy that this method can't give. Whether a charge more negative than 0 is stable isn't known, since that turns on an energy that this method can't give. The hybrid ran only on its structures, so a level beside a charge of −2 isn't settled here either.", "As the Fermi level rises through the gap, the defect's charge seems to go from +2 to 0, then −2. (+2/0) lies 0.24 eV above the valence-band top and 2.93 eV below the conduction-band bottom. It takes more than one electron at once, but there the charge +1 lies 0.10 eV higher, so near that a negative U isn't shown. (0/−2) isn't settled, and came out 2.87 eV above the valence-band top and 0.31 eV below the conduction-band bottom. It takes more than one electron at once, but there the charge −1 lies 0.08 eV higher, so near that a negative U isn't shown.", "Counting from the valence-band top, the study from r²SCAN+rVV10's energies, in the same gap, has (+2/0) at 0.26 eV; (0/−2) at 2.77 eV. Not all of that study's levels are settled.", "At a charge of 0, its nearest P (at first 2.03 Å away) moves about 0.2 Å inwards. At a charge of −2, its nearest P (at first 2.03 Å away) moves about 0.05 Å inwards. At a charge of +2, its nearest P (at first 2.03 Å away) moves about 0.4 Å outwards.", "That near the valence-band top, and at so high a charge, (+2/0) may not lie in the gap at all, given the error of the correction for the cell's size.", "HSE06 often makes so wide a gap too narrow, by a few tenths of an eV or, in the widest, by over 2 eV, so levels may lie further from one edge or both than is given, and one just inside the true gap may be missed."]}, "run_times": {"this_property": ["Our DFT code, r²SCAN single point, 2 runs (10 atoms): 4 s (48 k-points) and 12 s (192 k-points) on 4 vCPUs.", "Our DFT code, r²SCAN single point with band energies, 3 runs (10 atoms, 48 k-points): from 10 s (bands at 54 k-points) to 14 s (bands at 119 k-points) on 4 vCPUs, summing to 37 s.", "Our DFT code, HSE06 single point with band energies (10 atoms, 48 k-points, bands at 6 k-points): 75 s on 16 vCPUs (AMD EPYC).", "Our DFT code, r²SCAN single point with band energies (10 atoms, 100 k-points, bands at 4 k-points): 10 s on 4 vCPUs (AMD EPYC).", "Our DFT code, r²SCAN DFPT Γ-point phonons, permittivity and Born charges with their ground state (10 atoms, 84 k-points, further k-points of its own for the field's response): 5 s on one H100 GPU.", "pydefect, finite-size charge corrections, 16 runs: 2 to 3 s each on 4 vCPUs (AMD EPYC), summing to 44 s.", "Its runs, timed or not, include those on the perfect crystal, and the semilocal search for the defect's structures."]}}